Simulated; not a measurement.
{"formula": "AgGe3Te4", "space_group": "Imm2", "property": "optical response and colour of a metal", "method": {"name": "r²SCAN+rVV10", "program": "dft", "known_error": "In our tests on 21 metals, its reflectance near 633 nm missed the measured one by 4 percentage points in the median, but by 19 to 28 in copper, TiN and AuAl₂, and in an earlier test by 38 in VN."}, "notes": ["The spectrum is that of independent particles, without local fields or spin–orbit coupling. The free electrons' damping isn't calculated, but taken as 0.1 eV. The transitions between bands are smeared by 0.1 eV, and their lifetimes, which would smooth peaks and dips, are left out.", "A reflectance is a flat surface's at normal incidence, and the colour is that of its mirror reflection in daylight. They and ε are means over polarisations. The film is free-standing and has that mean ε, and the sunlight is AM1.5G. The sphere is far smaller than the wavelength, and a value for a range is a mean over photon energy.", "The lowest plasmon is taken as the first energy at which ε₁ rises through zero with an ε₂ under 2, or under 5 if that zero is sharp. The strongest peak of energy loss can lie far higher. Over 8 eV ε₁ often grazes zero, so the plasmon can be many eV wide, and another zero could have counted. Its energy hasn't been tested against measurement."], "caution": "The crystal's structure or ground state is in some doubt; see the notes after the results.", "values": {"unscreened_plasma_energy_of_free_electrons_eV": 3.92, "least_unscreened_plasma_energy_over_polarisations_eV": 2.92, "polarisation_of_plasmon_and_onset": "along b", "lowest_plasmon_eV": 16.43, "interband_onset_eV": null, "reflectance_percent": {"450 nm": 67, "550 nm": 70, "633 nm": 70, "650 nm": 69}, "permittivity_at_633_nm": {"ε1": -6.2, "ε2": 44}, "interband_ε2": {"0.5 eV": 55, "0.75 eV": 35, "1 eV": 29, "1.25 eV": 39, "1.5 eV": 52, "2 eV": 42, "3 eV": 17, "5 eV": 3.7}, "plasmonic_quality_−ε1/ε2_at_633_nm": 0.14, "colour_CIELAB": {"L*": 87, "a*": 0, "b*": 2, "C*": 2}, "sunlight_absorbed_by_an_opaque_piece_percent": 34, "daylight_through_a_10_nm_film_percent": 11, "width_of_hyperbolic_range_eV": 0.0, "absorption_of_a_small_sphere_in_water_um2_per_um3": {"400 to 700 nm": 9.0, "700 to 1350 nm": 2.7}, "mean_interband_ε2_from_800_to_2500_nm": 40}, "structure": {"cell": {"a": 5.854, "b": 11.813, "c": 5.937}, "sites": [["Ag", "2a", 0, 0, 0], ["Ge", "2b", 0, 0.5, 0.0156], ["Ge", "4d", 0, 0.2499, 0.5138], ["Te", "2a", 0, 0, 0.4913], ["Te", "2b", 0, 0.5, 0.4812], ["Te", "4d", 0, 0.2525, 0.9787]], "relaxed_in": "r²SCAN+rVV10", "starting_structure": "a calculated one from the Alexandria database"}, "ground_state": {"method": "r²SCAN+rVV10", "program": "dft", "energy_above_hull_meV_per_atom": 32, "magnetic_order": "none"}, "notes_on_the_results": {"notes": ["The free electrons' plasma energy is 3.92 eV (3.7 along a, 4.9 along b and 2.9 along c). The plasmon is given for light polarised along b, where the crystal conducts best. That polarisation's ε₁ first rises through zero at 0.93 eV, but with an ε₂ of 20 that is too damped to count as a plasmon. The lowest zero that is sharp, or has little loss, is the plasmon at 16.43 eV.", "Up to 8 eV, the mean ε₂ of the transitions between bands has local peaks of 52 at 1.5 eV and 5.1 at 6.4 eV. For light polarised along b, the ε₂ of the transitions between bands is already over 1 at 0.3 eV, the lowest energy that is looked at, so no onset is given. A clear window, in which it stays under 1 just above the plasmon, is looked for only where the plasmon lies under 5 eV.", "At 633 nm, by axis, ε is −24 + 33i along a, −9.0 + 49i along b and 14 + 51i along c. Depending on the polarisation, it reflects 76% along a, 70% along b and 65% along c, a contrast of 11 points.", "The absorption of a small sphere of it in water has no strong, clear peak between 0.5 and 5 eV, but rises to 144 μm² per μm³ by 5 eV. The sphere's plasmon needs ε₁ near −3.5 and a small ε₂.", "From 1.45 eV to 2.10 eV, ε₁ is negative for one polarisation and positive for another, and that is the widest of several such stretches. But to count as hyperbolic it has to be larger in size than ε₂ in both, and no such range is 0.05 eV wide. Within that stretch it comes nearest at 1.84 eV, where ε is −24 + 40i along a, 3.2 + 46i along b and 25 + 42i along c.", "The remaining notes are on the crystal's structure and ground state.", "Another structure of this formula, one from Alexandria in space group Pm, lies 5 meV per atom below the crystal."]}, "run_times": {"this_property": ["r²SCAN+rVV10 single point with independent-particle optics (8 atoms, 288 k-points, 144-point k-mesh for the optics, 120 bands, k·p interpolation between the k-points): 1.9 min on 4 vCPUs (Intel Xeon)."]}}